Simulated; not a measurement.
{"formula": "Tl3SbS4", "space_group": "P-1", "property": "surface energy and band edges", "of": {"face": "(0 0 1)", "termination": "Tl, with S at 1.03 Å beneath it as cut"}, "method": {"name": "r²SCAN+rVV10 on a slab, with HSE06 for the band edges that are marked so", "program": "dft", "known_error": "In our tests on ten faces, ionisation energies were on average 0.4 eV off in HSE06 and 0.8 in r²SCAN, and up to 1.1 and 1.7 too low (MgO), and seven faces' affinities 0.3 and 0.4 eV off on average, and up to 0.9 and 1.2; the surface energy is untested."}, "notes": ["The cut parts a slightly buckled plane of atoms, and a face that ends in the whole plane can have very different values.", "The cut breaks 10.4 Tl–S (3.21 to 3.29 Å) bonds per nm², besides 10.4 Tl–S (3.56 to 3.58 Å) contacts, for the two new faces together.", "The slab is bare and stoichiometric. A learned potential (PET-OMat) chose its cut and starting positions, from which r²SCAN+rVV10 relaxed it, with its middle held. A reconstruction may have been missed.", "The remaining notes are on the crystal's structure and ground state.", "A measured crystal that otherwise matches it is reported with a distortion to a lower symmetry, which the calculated one lacks.", "The gap in r²SCAN+rVV10 is typically 20 to 30% too narrow, by our tests."], "structure": {"cell": {"a": 6.261, "b": 6.353, "c": 11.623, "alpha": 94.55, "beta": 98.6, "gamma": 103.88}, "sites": [["Tl", "2i", 0.0409, 0.0566, 0.2875], ["Tl", "2i", 0.2281, 0.7766, 0.006], ["Tl", "2i", 0.291, 0.7611, 0.4867], ["Sb", "2i", 0.442, 0.4784, 0.7567], ["S", "2i", 0.1866, 0.5456, 0.2289], ["S", "2i", 0.2444, 0.3135, 0.5683], ["S", "2i", 0.2816, 0.2978, 0.9037], ["S", "2i", 0.4433, 0.8485, 0.7732]], "relaxed_in": "r²SCAN+rVV10", "starting_structure": "a measured one from the Crystallography Open Database", "slab": {"atoms": 32, "thickness_A": 22.8, "surface_cell": {"a": 6.26, "b": 6.35, "gamma": 103.9}}}, "values": {"surface_energy_J_per_m2": 0.29, "ionisation_energy_eV": 5.0, "electron_affinity_eV": 3.45, "ionisation_energy_hse06_eV": 5.16, "electron_affinity_hse06_eV": 3.17, "gap_at_face_eV": 1.55, "tensile_surface_stress_averaged_over_directions_N_per_m": 0.0, "outer_atoms_move_out_from_slab_middle_A": {"Tl": -0.33}}, "ground_state": {"method": "r²SCAN+rVV10", "program": "dft", "energy_above_hull_meV_per_atom": 0, "magnetic_order": "none"}, "notes_on_the_results": {"notes": ["The values leave out spin–orbit coupling, which takes the crystal's gap from 1.55 to 1.48 eV, and can move both band edges.", "Another cut of this face gives 0.31 J/m².", "The remaining notes are on the crystal's structure and ground state.", "The crystal's relaxation began in space group P1 with 16 atoms in the primitive cell, and ended within 0.03 Å of the higher symmetry of space group P-1."]}, "run_times": {"this_property": ["The learned potential PET-OMat, first guess at the structure, which DFT may not use (16 atoms): 9 s on 4 vCPUs (AMD EPYC).", "The learned potential PET-OMat, screening and relaxations of candidate slabs, 3 runs (at most 128 atoms): from 41 s (1 face) to 7.8 min (17 faces) on 16 vCPUs (AMD EPYC), summing to 9.9 min.", "r²SCAN+rVV10 relaxation in a fixed cell, 8 runs (cell with vacuum): from 20 s (16 atoms, 9 k-points, 6 steps) to 3.2 min (80 atoms, 6 k-points, 5 steps) on 16 vCPUs (Intel Xeon), summing to 8.9 min.", "r²SCAN+rVV10 single point, 13 runs: from 10 s (16 atoms, 30 k-points) to 85 s (80 atoms, 6 k-points, cell with vacuum) on 16 vCPUs (Intel Xeon), summing to 7.2 min.", "r²SCAN+rVV10 single point, 2 runs (16 atoms, 4 k-points, cell with vacuum): 15 s each on 4 vCPUs (Intel Xeon).", "r²SCAN+rVV10 single point with band energies, 4 runs (cell with vacuum): from 66 s (32 atoms, 16 k-points, bands at 20 k-points) to 4.7 min (80 atoms, 6 k-points, bands at 17 k-points) on 16 vCPUs (Intel Xeon), summing to 9.2 min.", "r²SCAN+rVV10 single point with band energies, 2 runs (16 atoms, bands at 1 k-point): 17 s (18 k-points) and 20 s (24 k-points) on 4 vCPUs (Intel Xeon).", "HSE06 single point with band energies (16 atoms, 24 k-points, bands at 4 k-points): 45 s on 32 vCPUs (Intel Xeon).", "HSE06 single point, 4 runs (4 k-points, cell with vacuum): from 17 s (16 atoms) to 2.9 min (48 atoms) on 16 vCPUs (Intel Xeon), summing to 5.0 min.", "Together these used 11 vCPU-hours.", "These runs were for 4 cuts of its faces together."]}}